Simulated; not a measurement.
{"material": "In(101) on BaO-ended BaTiO₃(001) (cubic perovskite structure)", "family": "metal films on oxides and halides", "design": {"metal": "In(101)", "substrate": "BaTiO3(001):BaO"}, "interface": "In(101) on BaO-ended BaTiO₃(001) (cubic perovskite structure)", "metal_structure": "body-centred tetragonal", "model": "A clean film on a clean face, at 0 K. It is strained to a common cell with at least six of its atoms to a layer, and never to a smaller one or a multiple of that, even where the two lattices match, so it usually meets the face at many different sites. The work of adhesion is the work to part them, or twice the metal's surface energy if that is less. The contact angle follows from it by the Young–Dupré equation.", "method": "r²SCAN+rVV10 with PAW, in the DFT code. The learned potential PET-MAD searched for the face's reconstruction and the film's placing, and DFT relaxed the lowest that it found, with the ceramic's lower half held and the film's outer layers rigid. There is no dipole correction. Each material's crystal, the ceramic's surface energy and the metal's were calculated once beforehand, and aren't among this design's timed runs. The crystals are from the DFT code, and a surface energy whose method isn't given above is from the DFT code.", "check_against_measurements": {"summary": "The work of adhesion was compared with published wetting, mostly read at second hand (Harding 1970, Ogino 1973, Li 1992, Gladkikh 2015, and others). Nearly all is of liquid drops, whose works were divided by 0.78, the median ratio of the liquids' measured tensions to the calculated surface energies. On 46 pairs, changes were 0.73 J/m² off, against 0.84 for predicting none, but changes of substrate alone were no better than predicting none, and Fe, Co and Ni on silica came out about 1 J/m² too low. So the least change is supported only for a change of metal. A single contact angle, fitted to all pairs, does better, at 0.60. Pairs that reacted in the laboratory were left out, though some are allowed here, such as Ti on MgO. The angle was not scored, and the height and the barrier are unchecked. Three pairs that were found later, on Y₂O₃ and BaTiO₃, were missed by 0.4 to 0.6 J/m², and leave those figures nearly as they are. Only 16 of the listed crystals were compared, so the rest are unchecked, as are films of Sb, Bi and compounds.", "properties": {"work of adhesion": {"bar": "missed, with an error in a change of 0.73 J/m² where at most 0.45 was allowed, and 73% of signs right where 80% were needed", "least_change_taken_as_resolved": "0.8 J/m²"}}, "failed": {"a work of adhesion's change between two substrates": "an error in a change of 0.68 J/m², against a bar of 0.45 and 0.60 for predicting no change"}}, "known_limit": "The work to part is the strained film's, while the metal's surface energy is the unstrained one. The contact angle, the cap on the work of adhesion and any interface energy therefore mix the two, and may be biased where the strain changes the film's area by over 5%, as it does in this cell. The size of that bias wasn't calculated.", "warnings": ["A barrier below about 1 eV may be no barrier at all, since r²SCAN's Fermi level stops near its own conduction edge, which lies up to 0.8 eV below HSE06's.", "There is no Hubbard U, and no spin unless the metal is a magnet, so electrons that pass to the oxide's cations are poorly described."], "caution": "Some of these results are doubtful; see the notes after them.", "work_of_adhesion_J_per_m2": 0.58, "work_to_part_J_per_m2": 0.58, "work_to_part_before_sides_relax_J_per_m2": 0.81, "work_to_part_by_PET_MAD_J_per_m2": 0.35, "given_back_as_sides_relax_J_per_m2": {"film": 0.09, "ceramic": 0.14}, "contact_angle_degrees": null, "metal_surface_energy_J_per_m2": 0.52, "ceramic_surface_energy_mean_of_both_faces_J_per_m2": 1.28, "first_layer_above_highest_ceramic_atom_angstrom": 3.17, "first_layer_to_nearest_ceramic_atom": {"In–Ba": {"least_angstrom": 3.53, "mean_angstrom": 3.76, "film_atoms": 9, "film_atoms_near_the_least": 8, "near_means_within_angstrom": 0.35}, "In–O": {"least_angstrom": 2.25, "mean_angstrom": 3.65, "film_atoms": 9, "film_atoms_near_the_least": 2, "near_means_within_angstrom": 0.35}, "In–Ti": {"least_angstrom": 4.33, "mean_angstrom": 5.47, "film_atoms": 9, "film_atoms_near_the_least": 2, "near_means_within_angstrom": 0.35}}, "in_the_top_angstrom_of_a_cell_of_the_bare_face": "1 O and 1 Ba", "area_angstrom2": 79.3, "film_principal_strains": [-0.0308, -0.043], "angle_as_laid_between_film_shortest_in_plane_bond_and_face_shortest_repeat_degrees": 45.0, "k_mesh": [5, 2, 1], "electron_barrier_with_HSE06_edges_eV": 0.85, "ceramic_HSE06_gap_on_its_mesh_eV": 3.24, "barrier_range_over_the_middle_atoms_eV": 0.39, "barrier_definition": "The bulk's HSE06 conduction edge, lined up on the electrostatic potential at the slab's middle atoms, less the slab's r²SCAN+rVV10 Fermi level. The range is the span of those atoms' line-ups. That span is between single sites of a thin, relaxed slab, and isn't the mean's error. In 173 test designs the innermost atoms alone moved the mean by at most about 0.25 eV.", "structure_relaxed_by_PET_MAD": {"cell_angstrom": [[3.982, 3.982, 0.0], [-7.965, 11.947, 0.0], [0.0, 0.0, 32.985]], "elements": ["Ba", "Ba", "Ba", "Ba", "Ba", "O", "O", "O", "O", "O", "Ti", "Ti", "Ti", "Ti", "Ti", "O", "O", "O", "O", "O", "O", "O", "O", "O", "O", "Ba", "Ba", "Ba", "Ba", "Ba", "O", "O", "O", "O", "O", "Ti", "Ti", "Ti", "Ti", "Ti", "O", "O", "O", "O", "O", "O", "O", "O", "O", "O", "Ba", "Ba", "Ba", "Ba", "Ba", "O", "O", "O", "O", "O", "Ti", "Ti", "Ti", "Ti", "Ti", "O", "O", "O", "O", "O", "O", "O", "O", "O", "O", "In", "In", "In", "In", "In", "In", "In", "In", "In", "In", "In", "In", "In", "In", "In", "In", "In", "In", "In", "In", "In", "In", "In", "In", "In", "In", "In", "In", "In", "In", "In", "In", "In", "In", "In", "In"], "positions_angstrom": [[-4.012, 7.973, 15.493], [-3.992, 11.945, 15.512], [-7.966, 11.927, 15.494], [0.029, 3.955, 15.408], [-0.03, 7.994, 15.405], [-1.994, 5.987, 15.606], [-1.991, 9.977, 15.407], [-5.969, 9.966, 15.447], [2.013, 1.989, 15.408], [2.003, 5.975, 15.628], [-2.032, 5.972, 13.514], [-2.059, 9.964, 13.577], [-6.011, 9.932, 13.57], [-5.979, 13.884, 13.578], [1.978, 5.946, 13.503], [0.05, 9.968, 13.544], [-3.97, 9.96, 13.525], [-3.968, 13.943, 13.522], [-0.005, 1.997, 13.545], [0.031, 5.989, 13.573], [-1.984, 7.956, 13.543], [-1.987, 11.96, 13.523], [-5.969, 11.958, 13.522], [2.005, 4.028, 13.548], [-1.974, 4.004, 13.573], [-4.002, 7.975, 11.486], [-3.988, 11.943, 11.477], [0.009, -0.018, 11.487], [0.01, 3.967, 11.497], [-0.02, 7.977, 11.496], [-1.975, 5.966, 11.537], [-1.978, 9.951, 11.471], [-5.971, 9.959, 11.481], [1.986, 2.005, 11.47], [1.986, 5.988, 11.541], [-1.991, 5.974, 9.522], [-1.991, 9.956, 9.522], [-5.974, 9.956, 9.522], [1.991, 1.991, 9.522], [1.991, 5.974, 9.522], [-3.982, 5.974, 9.522], [-3.982, 9.956, 9.522], [-3.982, 13.938, 9.522], [0.0, 1.991, 9.522], [0.0, 5.974, 9.522], [-1.991, 7.965, 9.522], [-1.991, 11.947, 9.522], [-5.974, 11.947, 9.522], [1.991, 3.982, 9.522], [-1.991, 3.982, 9.522], [-3.973, 7.974, 7.445], [-3.973, 11.956, 7.445], [-7.955, 11.956, 7.445], [0.009, 3.991, 7.445], [0.009, 7.974, 7.445], [-2.004, 5.961, 7.501], [-2.004, 9.943, 7.501], [-5.986, 9.943, 7.501], [-5.986, 13.925, 7.501], [1.979, 5.961, 7.501], [-1.915, 6.048, 5.63], [-1.915, 10.03, 5.63], [-5.898, 10.03, 5.63], [-5.898, 14.012, 5.63], [2.067, 6.048, 5.63], [-0.102, 9.892, 5.5], [-4.084, 9.892, 5.5], [-4.084, 13.875, 5.5], [-0.102, 1.928, 5.5], [-0.102, 5.91, 5.5], [-2.054, 7.863, 5.5], [-2.054, 11.845, 5.5], [-6.037, 11.845, 5.5], [1.928, 3.88, 5.5], [-2.054, 3.88, 5.5], [-0.242, 8.312, 19.083], [-1.825, 5.841, 17.853], [1.857, 6.158, 17.858], [-2.632, 10.935, 19.024], [-3.565, 7.936, 19.219], [-5.019, 13.291, 19.007], [-1.885, 14.053, 18.452], [0.359, 3.745, 19.08], [-4.039, 16.337, 19.225], [0.118, 7.138, 21.779], [-0.848, 4.121, 21.768], [2.288, 5.014, 21.786], [-2.078, 9.408, 21.788], [1.013, 10.274, 21.777], [-4.36, 11.595, 21.707], [-1.264, 12.524, 21.775], [-6.548, 13.868, 21.778], [-3.429, 14.678, 21.778], [0.116, 7.214, 24.786], [-0.769, 4.117, 24.786], [2.329, 5.002, 24.786], [-2.096, 9.427, 24.786], [-2.981, 6.33, 24.786], [-4.309, 11.639, 24.786], [-5.194, 8.542, 24.786], [-6.521, 13.852, 24.786], [-7.406, 10.754, 24.786], [-1.783, 7.528, 27.485], [-2.668, 4.431, 27.485], [0.43, 5.316, 27.485], [-3.995, 9.74, 27.485], [-0.898, 10.626, 27.485], [-6.208, 11.953, 27.485], [-3.11, 12.838, 27.485], [-0.455, 2.218, 27.485], [-5.323, 15.05, 27.485]]}, "structure_relaxed_by_DFT": {"cell_angstrom": [[3.982, 3.982, 0.0], [-7.965, 11.947, 0.0], [0.0, 0.0, 32.985]], "elements": ["Ba", "Ba", "Ba", "Ba", "Ba", "O", "O", "O", "O", "O", "Ti", "Ti", "Ti", "Ti", "Ti", "O", "O", "O", "O", "O", "O", "O", "O", "O", "O", "Ba", "Ba", "Ba", "Ba", "Ba", "O", "O", "O", "O", "O", "Ti", "Ti", "Ti", "Ti", "Ti", "O", "O", "O", "O", "O", "O", "O", "O", "O", "O", "Ba", "Ba", "Ba", "Ba", "Ba", "O", "O", "O", "O", "O", "Ti", "Ti", "Ti", "Ti", "Ti", "O", "O", "O", "O", "O", "O", "O", "O", "O", "O", "In", "In", "In", "In", "In", "In", "In", "In", "In", "In", "In", "In", "In", "In", "In", "In", "In", "In", "In", "In", "In", "In", "In", "In", "In", "In", "In", "In", "In", "In", "In", "In", "In", "In", "In", "In"], "positions_angstrom": [[-4.023, 7.974, 15.481], [-4.001, 11.931, 15.495], [-7.958, 11.908, 15.482], [0.048, 3.942, 15.395], [-0.041, 8.019, 15.395], [-1.976, 6.0, 15.589], [-1.989, 9.984, 15.386], [-5.965, 9.966, 15.396], [2.018, 1.994, 15.387], [2.014, 5.989, 15.585], [-2.027, 5.965, 13.5], [-2.063, 9.952, 13.552], [-6.017, 9.915, 13.543], [-5.981, 13.868, 13.552], [1.979, 5.939, 13.501], [0.059, 9.98, 13.531], [-3.966, 9.964, 13.497], [-3.969, 13.945, 13.493], [0.004, 2.005, 13.525], [0.04, 6.002, 13.561], [-1.978, 7.97, 13.525], [-1.986, 11.962, 13.493], [-5.967, 11.964, 13.497], [2.013, 4.042, 13.531], [-1.964, 4.025, 13.562], [-3.999, 7.972, 11.476], [-3.989, 11.942, 11.462], [0.006, -0.016, 11.476], [0.01, 3.968, 11.487], [-0.014, 7.976, 11.487], [-1.97, 5.969, 11.525], [-1.973, 9.95, 11.459], [-5.97, 9.96, 11.458], [1.984, 2.01, 11.459], [1.986, 5.995, 11.524], [-1.991, 5.974, 9.522], [-1.991, 9.956, 9.522], [-5.974, 9.956, 9.522], [1.991, 1.991, 9.522], [1.991, 5.974, 9.522], [-3.982, 5.974, 9.522], [-3.982, 9.956, 9.522], [-3.982, 13.938, 9.522], [0.0, 1.991, 9.522], [0.0, 5.974, 9.522], [-1.991, 7.965, 9.522], [-1.991, 11.947, 9.522], [-5.974, 11.947, 9.522], [1.991, 3.982, 9.522], [-1.991, 3.982, 9.522], [-3.973, 7.974, 7.445], [-3.973, 11.956, 7.445], [-7.955, 11.956, 7.445], [0.009, 3.991, 7.445], [0.009, 7.974, 7.445], [-2.004, 5.961, 7.501], [-2.004, 9.943, 7.501], [-5.986, 9.943, 7.501], [-5.986, 13.925, 7.501], [1.979, 5.961, 7.501], [-1.915, 6.048, 5.63], [-1.915, 10.03, 5.63], [-5.898, 10.03, 5.63], [-5.898, 14.012, 5.63], [2.067, 6.048, 5.63], [-0.102, 9.892, 5.5], [-4.084, 9.892, 5.5], [-4.084, 13.875, 5.5], [-0.102, 1.928, 5.5], [-0.102, 5.91, 5.5], [-2.054, 7.863, 5.5], [-2.054, 11.845, 5.5], [-6.037, 11.845, 5.5], [1.928, 3.88, 5.5], [-2.054, 3.88, 5.5], [-0.236, 8.501, 19.137], [-1.715, 5.834, 17.821], [1.822, 6.247, 17.816], [-2.549, 11.036, 18.953], [-3.462, 7.985, 19.162], [-4.919, 13.396, 18.95], [-1.766, 14.185, 18.74], [0.524, 3.73, 19.115], [-4.005, 16.454, 19.166], [-0.091, 6.914, 21.735], [-1.046, 3.892, 21.716], [2.147, 4.846, 21.742], [-2.188, 9.325, 21.75], [0.871, 10.14, 21.743], [-4.436, 11.495, 21.671], [-1.341, 12.415, 21.723], [-6.626, 13.721, 21.748], [-3.533, 14.585, 21.722], [0.096, 7.182, 24.721], [-0.789, 4.084, 24.721], [2.309, 4.969, 24.721], [-2.116, 9.394, 24.721], [-3.001, 6.297, 24.721], [-4.329, 11.607, 24.721], [-5.214, 8.509, 24.721], [-6.541, 13.819, 24.721], [-7.426, 10.722, 24.721], [-1.803, 7.495, 27.42], [-2.688, 4.398, 27.42], [0.41, 5.283, 27.42], [-4.015, 9.708, 27.42], [-0.918, 10.593, 27.42], [-6.228, 11.92, 27.42], [-3.13, 12.805, 27.42], [-0.475, 2.185, 27.42], [-5.342, 15.018, 27.42]]}, "notes_on_the_results": {"warnings": ["The first layer has been pulled out of shape. For 2 of its 9 In, the nearest atom of the film's other layers is 4.18 Å away, against 3.19 Å as it was laid. Parting the film just behind that layer wasn't calculated.", "In every placing that PET-MAD tried, some atom left its layer, so this interface is not abrupt."], "why_null": "Values of contact_angle_degrees that aren't known to be sound are left out."}, "run_times": ["search of a film's placings with PET-MAD (111 atoms): 128 s on 16 vCPUs (AMD EPYC).", "r²SCAN+rVV10 relaxation of a slab, 5 runs (36 to 111 atoms): 44 to 529 s each on 16 vCPUs (AMD EPYC).", "r²SCAN+rVV10 relaxation of a joined cell (111 atoms): 249 s on 16 vCPUs (AMD EPYC).", "r²SCAN+rVV10 relaxation of a bare slab, 2 runs (75 atoms): 119 to 304 s each on 16 vCPUs (AMD EPYC).", "r²SCAN+rVV10 relaxation of a bare film in the DFT code, 2 runs (36 atoms): 223 to 236 s each on 16 vCPUs (AMD EPYC, Intel Xeon).", "r²SCAN+rVV10 single point of a crystal (5 atoms): 4 s on 16 vCPUs (Intel Xeon).", "HSE06 single point of a crystal (5 atoms): 20 s on 16 vCPUs (Intel Xeon).", "r²SCAN+rVV10 single point of a joined cell (111 atoms): 72 s on 16 vCPUs (AMD EPYC)."]}